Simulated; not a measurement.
{"fragment": "SiSiSi", "formula": "Si3", "face": "Ir(111)", "about": "Part of a survey of atoms and small clusters of C, B, Si and P, some with N or O, which a precursor or co-reactant might leave in the thermal atomic layer deposition of Ir on itself. The slab was cut from the crystal at rev-vdW-DF2's lattice (a = 3.859 Å), and is 11.1 Å thick, with its lowest 67% of atoms held. In rev-vdW-DF2's tests of this slab with Cl, CO and an adatom, a finer k-mesh than the energies' moved an energy of adsorption by up to 0.02 eV (1.0%), a wider cell (where the site was the same) by 0.05 eV (2.3%), and more held layers by 0.06 eV (2.9%), where the percentages are of those energies' mean size.", "method": "Plane-wave PAW DFT. rev-vdW-DF2 made the structures and vibrations, from starts that learned potentials proposed, and r²SCAN+rVV10, optB88-vdW and RPBE are single points on those structures. optB88-vdW is close kin to rev-vdW-DF2, so their agreement shows little, and RPBE has no dispersion, so it binds large fragments too weakly. A star marks what is adsorbed. Each fragment is alone in its cell on a clean face, where a film that grows is crowded and rough. Energies are electronic, with no zero-point energy unless they say so. The slab is Ir96, with its lowest 64 atoms held, in a cell of 1.03 nm² by 25 Å, with a dipole correction. Its k-mesh is 2×2 shifted for structures and 3×3 shifted for energies, which are extrapolated from a Gaussian smearing of 0.2 eV. Each energy had a search for lower electronic states. rev-vdW-DF2's also tested for a magnet, and the other methods have spin only where it found one. Free molecules and solids were relaxed in rev-vdW-DF2 too, in cells and meshes of their own, and each method has one cutoff for them and the slab. Atoms count as bonded within 1.22 times the sum of their covalent radii plus 0.1 Å, and hollows of different stacking aren't told apart. Wavenumbers are with the slab held still, so by the reduced mass the stretch of a bond to one of its atoms is too low, by up to about half where that atom is much the lighter.", "search": "The learned potential PET-MAD relaxed 112 starts, which were made by docking it at random sites. It then tried 64 changes to the lowest. Another learned potential relaxed 144 more starts. DFT relaxed 2 of the proposed structures.", "known_errors": ["Against 9 binding energies of H, O and small molecules on Ru, Rh and Ir, derived from measurements, the mean absolute error was 0.33 eV (29% of the mean size) in rev-vdW-DF2, 0.49 (43%) in r²SCAN+rVV10, 0.33 (29%) in optB88-vdW and 0.29 (25%) in RPBE. In rev-vdW-DF2, all of them were too strong. RPBE's error is mostly that of NH₃ and two alkanes, which it binds too weakly or not at all. In rev-vdW-DF2, 7 differences between them of over 0.2 eV (0.61 on average) were 25% off, and 100% had the right sign. So rev-vdW-DF2 missed our pass mark (0.2 eV and 25%, with differences under 50% off and 85% right in sign). Trends between faces are barely tested. No measured case had a halogen, a precursor or a large ligand, or was on Mo or a compound.", "No measured case had B, Si, P, a bare cluster or a C–C scission, and the error in an energy of formation grows with each atom.", "A random 75 early fragments were searched again, about three times as hard and from another seed. In rev-vdW-DF2 that found a state over 0.1 eV lower (3% of a mean formation energy) in 6 of them, by at most 0.8 eV. The larger ones among them had had about 50 to 65 starts on PET-MAD, where later ones have 112."], "first_starts_that_became_something_else_on_PET-MAD": {"3 Si*": 98}, "formation_energy_eV": {"reaction": "3 SiH4(g) → SiSiSi* + 6 H2(g)", "rev-vdW-DF2": -4.52, "r²SCAN+rVV10": -4.72, "optB88-vdW": -4.11, "RPBE": -3.37, "range": "1.35 eV, 32% of their mean size (0.61 eV without RPBE)", "signs": "agree"}, "formation_energy_per_atom_eV": {"rev-vdW-DF2": -1.51, "r²SCAN+rVV10": -1.57, "optB88-vdW": -1.37, "RPBE": -1.12}, "in_rev-vdW-DF2": {"bonded": "Si to 3 Ir (×3)", "bonds_to_the_slab_Å": {"Si1–Ir(s)": [2.36, 2.37, 2.47], "Si2–Ir(s)": [2.38, 2.43, 2.44], "Si3–Ir(s)": [2.36, 2.38, 2.46]}, "own_bonds_Å": {"Si1–Si2": 2.86, "Si2–Si3": 2.86}, "bader_charge_e": 2.57, "bader_charges_e": {"Si1": 0.88, "Si2": 0.82, "Si3": 0.88}, "work_function_eV": {"clean": 5.75, "with_it": 5.38}, "d_band_centre_of_the_bonded_atoms_when_clean_eV": -2.13, "largest_move_of_a_slab_atom_Å": 0.11, "wavenumbers_cm-1": "154 173 195 211 220 224 315 327 328", "structure_Å": "Si1 0.00 0.00 1.83; Si2 -1.46 2.46 1.87; Si3 -2.85 4.96 1.83; Ir(s) 1.43 -0.64 0.07; Ir(s) 0.04 1.76 0.10; Ir(s) -1.43 -0.67 0.06; Ir(s) -1.32 4.12 0.10; Ir(s) -2.80 1.71 0.05; Ir(s) -2.72 6.52 0.07; Ir(s) -4.17 4.08 0.06"}, "doubts": ["Some of these results are doubtful; see the notes after them."], "notes_on_the_results": {"doubts": ["It has Si and Si 2.86 Å apart, well beyond a single bond, so they're neighbours with at most a weak bond, and parting them may be no more than a hop.", "In DFT 1 of its 2 starts didn't stay whole, and the lowest of those became Si2* + Si*, so this minimum may be a high and short-lived one, whose energy is no guide to how strongly the face binds it."]}, "run_times": ["a search for a fragment's poses with the learned potential PET-MAD (99 atoms): 561 s on 16 vCPUs (AMD EPYC).", "relaxations with a learned potential, and not DFT (99 atoms): 9 s on one shared H100.", "rev-vdW-DF2 relaxation of a slab, 3 runs (96 to 99 atoms): 58 to 211 s each on 16 vCPUs (AMD EPYC, Intel Xeon).", "rev-vdW-DF2 single point on a slab, with a search for lower electronic states, 3 runs (96 to 99 atoms): 31 to 514 s each on 16 vCPUs (AMD EPYC).", "r²SCAN+rVV10 single point on a slab, with a search for lower electronic states, 2 runs (96 to 99 atoms): 200 to 302 s each on 16 vCPUs (AMD EPYC).", "optB88-vdW single point on a slab, with a search for lower electronic states, 2 runs (96 to 99 atoms): 49 to 62 s each on 16 vCPUs (AMD EPYC).", "RPBE single point on a slab, with a search for lower electronic states, 2 runs (96 to 99 atoms): 59 to 66 s each on 16 vCPUs (AMD EPYC).", "rev-vdW-DF2 force constants of an adsorbate by finite differences in the DFT code (99 atoms): 380 s on 16 vCPUs (AMD EPYC)."]}